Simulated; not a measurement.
{"material": "amorphous In₄₈Zn₄₀Si₁₂ oxide", "family": "amorphous oxide semiconductors", "design": {"base": "In", "second": "Zn", "second_percent": 40, "third": "Si", "third_percent": 12, "fourth": null, "fourth_percent": 0}, "nominal_atomic_percent": {"In": 20.34, "O": 57.63, "Si": 5.08, "Zn": 16.95}, "method": "One cell of this glass, which learned potentials quenched from the melt and DFT then relaxed. One cell's values scatter about the glass's. Springs kept the hot anions from pairing. So fast a quench leaves more disorder than a real glass has, and the composition may really crystallise or unmix. VASP then calculated the cells in r²SCAN+rVV10 at one k-point, without spin. A cell counts as relaxed if no force is over 0.15 eV/Å. A learned potential proposes how the ions follow a strain or a field, and directions in which it slides are pinned. That can leave one cell's modulus a fifth too high. The moduli are Voigt's averages, an upper bound. Neighbours are counted within 1.32 times the cation's usual distance to its three nearest anions, and their means are over the cations. The mean bond length averages each kind of bond's median. The formation energy is from the elements' crystals and molecules, whose runs had their own cutoff and k-meshes, with no correction. The electrons' responses are plain r²SCAN's. ε∞ is from our DFT code, by perturbation theory on a 3×3×3 mesh, with the cells as VASP had relaxed them. The ions' part of κ is VASP's, with Born charges from a finite field at one k-point. The spectrum is VASP's, of independent electrons on a 3×3×3 mesh, with the empty bands raised by HSE06's shift. Tauc's line is fitted where α is 30,000 to 200,000 per cm, and no gap is given where it ends well below the cells' lowest transitions. The index is at 633 nm, from our DFT code's ε∞, with that spectrum's dispersion.", "check_against_measurements": {"summary": "Against measurements on dense films and bulk glasses of oxides and oxynitrides, this method's mean error, and its root-mean-square error in a change, were: density 1% low and 5% (45 cases); Young's modulus 18% low and 21% (29 cases); index 1% high and 3% (34 cases); dielectric constant κ 3% low and 37% (76 cases); Tauc gap 13% low and 23% (31 cases, and 1 with no value). Over amorphous materials of all sorts, they were 1% high and 2% for 50 bond lengths, and 1% high and 13% for 53 coordination numbers. No formation energy or thermal conductivity was compared. Those cases had ε∞ from VASP's finite field at one k-point, so the index and κ with our DFT code's ε∞ haven't been compared with measurements.", "properties": {"density": {"bar": "met", "least_change_taken_as_resolved": "12%"}, "Young's modulus": {"bar": "missed, with an error in a change of 21% (23% among films), against a bar of 11% and 64% for predicting no change", "least_change_taken_as_resolved": "26%"}, "refractive index": {"bar": "missed, with an error in a change of 4.1% among films, against a bar of 3.5% and 19% for predicting no change", "least_change_taken_as_resolved": "7%"}, "dielectric constant κ": {"bar": "missed, with an error in a change of 37% (45% among films), against a bar of 15% and 90% for predicting no change", "least_change_taken_as_resolved": "57%"}, "mean bond length": {"bar": "missed, with an error in a change of 2.7% among films, against a bar of 2% and 22% for predicting no change", "least_change_taken_as_resolved": "4%"}, "mean coordination number": {"bar": "missed, with an error in a change of 13% (15% among films), against a bar of 10% and 69% for predicting no change", "least_change_taken_as_resolved": "17%"}}}, "atoms_in_the_cell": {"In": 20, "O": 57, "Si": 5, "Zn": 17}, "density_g_per_cm3": 5.885, "youngs_modulus_gpa": 83.775, "mean_coordination": 4.786, "mean_bond_length_angstrom": 2.041, "formation_energy_ev_per_atom": -1.87, "static_dielectric_constant": 15.485, "refractive_index": 2.065, "bulk_modulus_gpa": 47.706, "shear_modulus_gpa": 34.695, "electronic_dielectric_constant": 4.05, "hse06_gap_between_levels_at_gamma_ev": 2.497, "failures": [], "structure_from_the_learned_potential": {"cubic_cell_side_angstrom": 10.852, "positions_angstrom": {"In": [[5.774, 9.385, 4.089], [7.779, 1.158, 4.915], [2.856, 10.493, 1.985], [6.031, 3.322, 8.08], [1.909, 7.546, 2.231], [1.176, 6.03, 7.125], [7.024, 9.278, 7.505], [5.383, 0.345, 9.992], [2.764, 2.657, 1.417], [8.696, 9.491, 2.801], [4.825, 6.379, 5.891], [2.654, 8.696, 5.406], [3.298, 5.441, 10.304], [10.529, 4.829, 1.233], [10.212, 9.643, 5.49], [6.366, 6.514, 8.966], [8.788, 1.457, 8.349], [1.048, 3.17, 9.17], [0.203, 1.878, 3.372], [9.043, 3.945, 6.328]], "O": [[2.863, 6.896, 6.445], [7.794, 5.192, 7.741], [9.909, 3.274, 2.364], [8.954, 5.472, 0.032], [10.041, 3.355, 8.261], [6.272, 5.406, 2.621], [2.367, 4.669, 8.49], [1.871, 1.937, 7.746], [10.746, 6.396, 8.716], [5.281, 4.825, 9.507], [6.886, 6.083, 5.066], [7.455, 10.694, 8.938], [8.792, 8.478, 6.601], [1.366, 6.049, 3.751], [10.545, 9.212, 9.497], [6.694, 10.356, 5.769], [7.925, 7.877, 9.143], [9.986, 2.537, 5.195], [3.942, 0.874, 3.467], [9.588, 0.211, 4.044], [7.171, 7.941, 3.195], [2.627, 7.395, 9.516], [10.025, 5.786, 5.989], [7.399, 2.711, 9.498], [10.228, 0.338, 7.23], [8.75, 5.698, 3.193], [3.61, 6.77, 1.285], [4.859, 9.561, 2.125], [6.328, 6.737, 0.246], [8.747, 8.985, 0.878], [3.866, 2.298, 5.633], [1.398, 3.901, 0.189], [10.065, 8.331, 3.874], [1.577, 1.062, 4.84], [1.67, 4.338, 5.78], [1.381, 1.133, 1.801], [3.526, 10.587, 5.912], [4.157, 4.147, 1.002], [3.804, 4.943, 4.242], [6.911, 2.901, 4.145], [4.051, 1.046, 0.736], [4.451, 7.929, 4.554], [2.241, 9.134, 0.479], [7.055, 0.01, 3.211], [0.905, 8.852, 6.572], [7.641, 2.365, 6.788], [2.024, 9.168, 3.44], [1.862, 3.493, 3.214], [7.436, 3.294, 1.114], [2.606, 10.048, 8.812], [0.482, 6.716, 1.042], [4.69, 9.17, 10.082], [9.226, 1.365, 10.572], [4.845, 1.582, 8.454], [6.813, 0.839, 0.548], [4.979, 4.399, 6.644], [5.777, 7.609, 7.333]], "Si": [[2.155, 4.691, 4.263], [7.266, 6.343, 3.489], [3.215, 1.011, 4.904], [3.066, 8.93, 9.918], [7.777, 2.082, 0.108]], "Zn": [[5.587, 0.663, 2.09], [8.259, 7.281, 0.246], [3.393, 0.624, 7.682], [0.502, 1.761, 6.355], [6.199, 4.715, 0.587], [8.197, 6.656, 6.359], [3.118, 3.581, 6.956], [0.618, 7.611, 10.217], [5.272, 3.459, 4.881], [9.256, 5.059, 9.079], [0.778, 10.069, 8.152], [9.656, 7.971, 8.274], [10.295, 6.471, 4.162], [8.1, 3.721, 2.896], [8.969, 10.182, 10.311], [5.19, 8.078, 1.003], [4.36, 5.469, 2.479]]}}, "structure_relaxed_by_dft": {"cubic_cell_side_angstrom": 10.796, "positions_angstrom": {"In": [[5.678, 9.377, 4.142], [7.738, 1.173, 4.924], [2.795, 10.415, 1.847], [6.041, 3.354, 8.064], [1.853, 7.473, 2.245], [1.155, 5.924, 7.145], [7.008, 9.23, 7.493], [5.405, 0.335, 9.894], [2.795, 2.603, 1.473], [8.6, 9.455, 2.791], [4.781, 6.348, 5.914], [2.611, 8.62, 5.332], [3.243, 5.355, 10.284], [10.506, 4.767, 1.201], [10.178, 9.648, 5.448], [6.293, 6.531, 8.994], [8.768, 1.463, 8.332], [1.05, 3.022, 9.162], [0.151, 1.835, 3.3], [8.905, 3.926, 6.256]], "O": [[2.783, 6.81, 6.364], [7.708, 5.142, 7.733], [9.815, 3.222, 2.285], [8.881, 5.367, 0.052], [10.016, 3.334, 8.205], [6.209, 5.376, 2.68], [2.327, 4.552, 8.463], [1.831, 1.749, 7.741], [10.703, 6.412, 8.71], [5.234, 4.813, 9.491], [6.851, 6.101, 5.101], [7.452, 10.637, 8.918], [8.766, 8.472, 6.557], [1.327, 6.006, 3.773], [10.569, 9.276, 9.415], [6.641, 10.329, 5.79], [7.935, 7.807, 9.085], [9.894, 2.554, 5.12], [3.814, 1.107, 3.273], [9.512, 0.231, 3.98], [7.085, 7.94, 3.2], [2.728, 7.279, 9.388], [9.954, 5.745, 6.016], [7.357, 2.686, 9.502], [10.149, 0.375, 7.146], [8.69, 5.704, 3.198], [3.567, 6.739, 1.292], [4.767, 9.533, 2.17], [6.332, 6.713, 0.315], [8.817, 8.9, 0.889], [3.83, 2.262, 5.605], [1.435, 3.853, 0.194], [10.013, 8.311, 3.851], [1.532, 1.044, 4.788], [1.616, 4.227, 5.782], [1.331, 1.11, 1.714], [3.614, 10.505, 5.645], [4.143, 4.113, 1.059], [3.745, 4.869, 4.249], [6.957, 3.005, 4.281], [4.018, 1.014, 0.615], [4.412, 7.833, 4.511], [2.232, 9.057, 0.322], [6.958, 0.055, 3.237], [0.938, 8.91, 6.53], [7.588, 2.331, 6.804], [1.99, 9.143, 3.368], [1.777, 3.467, 3.188], [7.299, 3.216, 1.193], [2.759, 9.925, 8.61], [0.513, 6.642, 0.98], [4.764, 9.073, 10.033], [9.22, 1.381, 10.565], [4.857, 1.594, 8.367], [6.819, 0.76, 0.563], [4.94, 4.377, 6.634], [5.686, 7.613, 7.352]], "Si": [[2.096, 4.628, 4.272], [7.205, 6.342, 3.514], [3.166, 1.044, 4.764], [3.154, 8.824, 9.757], [7.744, 2.055, 0.163]], "Zn": [[5.52, 0.671, 2.049], [8.283, 7.204, 0.265], [3.509, 0.592, 7.476], [0.487, 1.845, 6.295], [6.147, 4.688, 0.63], [8.159, 6.646, 6.409], [3.12, 3.529, 6.956], [0.68, 7.683, 10.175], [5.225, 3.47, 4.85], [9.227, 5.052, 9.023], [0.875, 10.181, 8.087], [9.683, 8.021, 8.217], [10.212, 6.461, 4.203], [8.055, 3.742, 2.902], [8.98, 10.144, 10.293], [5.172, 8.038, 1.068], [4.307, 5.474, 2.516]]}}, "run_times": ["r²SCAN response to a field in our DFT code, 4 runs (97 to 99 atoms): 26 to 33 s each on one H100."]}